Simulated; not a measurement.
{"title": "In dissolved in Al₃Sc", "series": ["Guests in Al₃Sc, on the Al site", "Guests in Al₃Sc, on the Sc site", "In in intermetallic compounds, on a host atom's site"], "method": "Plane-wave PAW DFT in our DFT code, in a neutral periodic cell of the ideal crystal, of fixed size, at 0 K, with no zero-point energy or spin–orbit coupling. The learned potential PET-OMat-S 1.0 proposed starting structures, and gives none of the values. r²SCAN relaxed them with quicker settings: a 2×2×2 k-mesh, a smearing of 0.2 eV, coarser grids, larger cores for a host's late metals, and plane waves that fade out around 390 eV. r²SCAN's energies are single points at those structures, on a 6×6×6 mesh (interpolated from a coarser one) with that cutoff at 390 eV and a search for lower electronic and magnetic states, and are extrapolated from a smearing of 0.1 eV to none. PBEsol, RPBE and optB86b-vdW gave single points on the coarse mesh, with spin only where r²SCAN has moments and with those structures stretched to each one's own lattice, and take r²SCAN's correction for the mesh.", "definitions": "A solution energy is that of putting one guest atom in the crystal, and is positive where that costs energy. The guest comes from body-centred tetragonal In. A removed host atom goes to a reservoir at either of two limits. Each is where the host meets that pure element (face-centred cubic Al; hexagonal close-packed Sc) or, if that comes first, where the other element's vacancies cost nothing. Each method has its own limits, which are named as in r²SCAN. These are outer bounds, which ignore antisites, the host's other compounds and any that the guest would form. A relaxation volume is by how much the defect would swell a free crystal, from the cell's pressure. The strain energy is roughly what that swelling would take off the solution energy, and hasn't been taken off. A route's highest saddle includes the making of any vacancy, and so is its activation energy in equilibrium, along its easiest direction. Routes and sites that aren't listed aren't compared, and may be lower.", "known_errors": "These solution energies haven't been checked against measurements. In compounds, activation energies were on average 51% off the measured ones, and 9 of 10 were too high. That misses our mark for the values. In tests, a final mesh 1.6 times as dense moved 9 solution energies by 0.03 eV on average (0.9% of their size, and 0.06 eV at most). Cells of twice the size moved 15 solution energies by 0.05 eV on average (1.4% of their size, and 0.19 eV at most). VASP in our DFT code's place moved 9 solution energies by 0.01 eV on average (0.3% of their size, and 0.03 eV at most).", "host": {"name": "Al₃Sc", "structure": "Cu₃Au type", "space_group": "Pm-3m (221)", "r²SCAN lattice constants, Å": [4.087, 4.087, 4.087], "r²SCAN bulk modulus, GPa": 94, "supercell": "108 sites, at least 12.26 Å from their images", "formation energy, eV per atom": {"r²SCAN": -0.49, "PBEsol": -0.47, "RPBE": -0.44, "optB86b-vdW": -0.48}, "r²SCAN mean Bader charges, e": {"Al": -0.42, "Sc": 1.25}, "r²SCAN chemical potentials, in eV from the pure elements'": {"Al-rich": {"Al": 0.0, "Sc": -1.97}, "Sc-rich": {"Al": -0.66, "Sc": 0.0}}}, "sites": {"on the Al site": {"solution energy, eV": {"against pure Al": {"r²SCAN": 0.41, "PBEsol": 0.39, "RPBE": 0.56, "optB86b-vdW": 0.49}, "Al-rich": {"r²SCAN": 0.41, "PBEsol": 0.39, "RPBE": 0.56, "optB86b-vdW": 0.49}, "Sc-rich": {"r²SCAN": -0.25, "PBEsol": -0.25, "RPBE": -0.02, "optB86b-vdW": -0.15}}, "agreement": "r²SCAN, PBEsol, RPBE and optB86b-vdW put its value against pure Al from 0.39 to 0.56 eV, a spread of 41% of r²SCAN's value.", "in r²SCAN": {"guest's nearest atoms' distances, Å": {"Sc": [2.93, 2.93, 2.93, 2.93], "Al": [2.94, 2.94, 2.94, 2.94, 2.94, 2.94, 2.95, 2.95]}, "guest's Bader charge, e": -1.01, "guest's Bader volume, Å³": 24.6, "guest's moment, μB": 0.0, "relaxation volume, Å³": 6.9, "those distances in the perfect crystal, Å": {"Al": [2.89, 2.89, 2.89, 2.89, 2.89, 2.89, 2.89, 2.89], "Sc": [2.89, 2.89, 2.89, 2.89]}, "guest's distance from the site, Å": 0.0, "largest move of a host atom, Å": 0.06, "strain energy of the fixed cell, eV": 0.01, "atoms around the guest (x y z from it, Å)": "Sc -2.07 -2.07 0.00; Sc 2.07 2.07 0.00; Sc -2.07 2.07 0.00; Sc 2.07 -2.07 0.00; Al -2.09 0.00 2.07; Al 0.00 2.09 2.07; Al -2.09 0.00 -2.07; Al 2.09 0.00 2.07; Al 0.00 -2.09 2.07; Al 0.00 2.09 -2.07; Al 2.09 0.00 -2.07; Al 0.00 -2.09 -2.07"}}, "on the Sc site": {"solution energy, eV": {"against pure Sc": {"r²SCAN": 3.69, "PBEsol": 3.46, "RPBE": 3.35, "optB86b-vdW": 3.53}, "Al-rich": {"r²SCAN": 1.72, "PBEsol": 1.57, "RPBE": 1.6, "optB86b-vdW": 1.61}, "Sc-rich": {"r²SCAN": 3.69, "PBEsol": 3.46, "RPBE": 3.35, "optB86b-vdW": 3.53}}, "agreement": "r²SCAN, PBEsol, RPBE and optB86b-vdW put its value against pure Sc from 3.35 to 3.69 eV, a spread of 9% of r²SCAN's value.", "in r²SCAN": {"guest's nearest atoms' distances, Å": {"Al": [2.9, 2.9, 2.9, 2.9, 2.9, 2.9, 2.9, 2.9, 2.9, 2.9, 2.9, 2.9]}, "guest's Bader charge, e": -0.43, "guest's Bader volume, Å³": 21.4, "guest's moment, μB": 0.0, "relaxation volume, Å³": 8.6, "those distances in the perfect crystal, Å": {"Al": [2.89, 2.89, 2.89, 2.89, 2.89, 2.89, 2.89, 2.89, 2.89, 2.89, 2.89, 2.89]}, "guest's distance from the site, Å": 0.0, "largest move of a host atom, Å": 0.03, "strain energy of the fixed cell, eV": 0.01, "atoms around the guest (x y z from it, Å)": "Al 0.00 -2.05 2.05; Al -2.05 -2.05 0.00; Al -2.05 0.00 2.05; Al 2.05 0.00 2.05; Al 2.05 -2.05 0.00; Al 0.00 2.06 2.05; Al 0.00 -2.05 -2.06; Al -2.05 0.00 -2.06; Al -2.05 2.06 0.00; Al 2.05 0.00 -2.05; Al 2.05 2.05 0.00; Al 0.00 2.05 -2.05"}}}, "compared": {"Al-rich": {"lowest of these sites": {"r²SCAN": "Al site", "PBEsol": "Al site", "RPBE": "Al site", "optB86b-vdW": "Al site"}, "each route's highest saddle over the guest on its lowest site, eV": {"by Al vacancies": {"r²SCAN": 2.47, "PBEsol": 2.46, "RPBE": 2.16, "optB86b-vdW": 2.28}}}, "Sc-rich": {"lowest of these sites": {"r²SCAN": "Al site", "PBEsol": "Al site", "RPBE": "Al site", "optB86b-vdW": "Al site"}, "each route's highest saddle over the guest on its lowest site, eV": {"by Al vacancies": {"r²SCAN": 1.82, "PBEsol": 1.83, "RPBE": 1.58, "optB86b-vdW": 1.64}}}}, "run_times": ["r²SCAN relaxation of the perfect supercell, in our DFT code (108 atoms): 33 s on 16 vCPUs (AMD EPYC).", "r²SCAN single points at the full cutoff, on the fine mesh with a search for lower electronic states, and on the coarse mesh, in our DFT code, 3 runs (108 atoms): 453 to 816 s each on 16 vCPUs (AMD EPYC, AMD EPYC 9755).", "single points in PBEsol, RPBE, optB86b-vdW, in our DFT code, 3 runs (108 atoms): 71 to 228 s each on 8 vCPUs (AMD EPYC, Intel Xeon).", "relaxations of a reference crystal or molecule in each functional, in our DFT code, 8 runs (1 to 4 atoms): 5 to 25 s each on 8 vCPUs (AMD EPYC, Intel Xeon).", "a search for single sites' forms with the learned potential PET-OMat-S 1.0, which only proposes structures, 2 runs (108 atoms): 34 to 43 s each on 4 vCPUs (Intel Xeon).", "r²SCAN relaxations of one site, in our DFT code, 2 runs (108 atoms): 38 to 39 s each on 8 vCPUs (AMD EPYC)."]}